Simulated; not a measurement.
{"formula": "Y3RuGa3", "space_group": "C2/m", "property": "orbital make-up of the electronic states", "method": {"name": "r²SCAN, with Löwdin's projections of the states", "program": "our DFT code", "known_error": "In our tests on 61 crystals, our DFT code and VASP agreed within 0.05 eV on a centre and 1 point on a share nine times in ten, but another choice of orbitals often changes a share by 10 to 60% of itself, and typically moves a centre by 0.1 eV, or by 0.3 for an early metal's d and 0.7 for a metal's p."}, "notes": ["Our DFT code projects the states on free atoms' orbitals, made orthogonal by Löwdin's method, and our own script averages over energy, so counts and shares are approximate.", "A shell's centre is the mean energy of the middle 80% of its filled states, over all its element's atoms, and its marks are the means around their 10% and 90% points. Its count includes its share of the bonds, so a formally empty shell has one too.", "Energies are from the Fermi level, and states are counted down to −12 eV, or −17 for Y 4d, Ga 4s and Ga 4p. A shell may have gaps between its marks, so its centre is a mean and needn't be a level. Weight in a distant band can pull a mark far out, and the centre too.", "Densities of states are of both spins, and are converged to about 5%, except beside narrow peaks and in dips. Those at the Fermi level are averaged over about 0.1 eV, so beside a steep edge they take in its tail.", "The rest of the states lies in shells that aren't named, such as most elements' outer s, or in no orbital, as between the atoms. Most metals' empty p shells aren't projected on, so their neighbours' counts and shares take in part of that weight.", "The d shell of Y is wide enough to take in part of the neighbours' states, so its weight in the filled states and at the Fermi level can be too high."], "structure": {"cell": {"a": 10.768, "b": 4.26, "c": 14.25, "beta": 110.2}, "sites": [["Y", "4i", 0.0326, 0, 0.3819], ["Y", "4i", 0.1045, 0, 0.9241], ["Y", "4i", 0.2437, 0, 0.2336], ["Ru", "4i", 0.2605, 0, 0.5941], ["Ga", "4i", 0.3612, 0, 0.4562], ["Ga", "4i", 0.3907, 0, 0.9235], ["Ga", "4i", 0.4601, 0, 0.7662]], "relaxed_in": "r²SCAN", "starting_structure": "a calculated one from the Alexandria database"}, "values": {"filled_shells": {"Y 4d": {"electrons_per_atom": 1.9, "centre_eV": -1.79, "lower_mark_eV": -5.8, "upper_mark_eV": -0.3}, "Ru 4d": {"electrons_per_atom": 7.5, "centre_eV": -1.85, "lower_mark_eV": -3.5, "upper_mark_eV": -0.6}, "Ga 4s": {"electrons_per_atom": 1.1, "centre_eV": -6.4, "lower_mark_eV": -8.0, "upper_mark_eV": -3.0}, "Ga 4p": {"electrons_per_atom": 2.4, "centre_eV": -2.01, "lower_mark_eV": -5.1, "upper_mark_eV": -0.4}}, "states_at_the_fermi_level_per_eV_per_atom": 0.66, "mean_states_per_eV_per_atom_in_ranges_from_the_fermi_level": {"−1.5 to 0 eV": 0.89, "−0.3 to 0 eV": 0.72, "0 to 0.3 eV": 0.62, "0 to 1.5 eV": 0.6}, "shares_at_the_fermi_level_percent": {"Y 4d": 50, "Ga 4p": 27, "Ru 4d": 16, "Ga 4s": 2, "the rest": 6}, "states_at_the_fermi_level_per_eV_per_atom_of_its_element": {"Y 4d": 0.77, "Ru 4d": 0.76, "Ga 4s": 0.023, "Ga 4p": 0.41}}, "ground_state": {"method": "r²SCAN", "program": "our DFT code", "energy_above_hull_meV_per_atom": 13, "magnetic_order": "none"}, "notes_on_the_results": {"notes": ["Within 1.5 eV of the Fermi level the density of states, per eV and atom and averaged over about 0.1 eV, is highest (1.14) at −1.05 eV. It stays above half of that from −2.78 to +0.58 eV, which reaches beyond those 1.5 eV. Within 1.5 eV of the Fermi level it is lowest (0.49) at +0.65 eV."]}, "run_times": {"this_property": ["Our DFT code, r²SCAN single point with density of states (14 atoms, 9×9×9 k-mesh, 17×17×17 k-mesh for the density of states): 4.0 min on 16 vCPUs (AMD EPYC)."]}}